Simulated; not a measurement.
{"formula": "MnCu4In", "space_group": "P6_3mc", "property": "relaxed structure and formation energy", "method": {"name": "r²SCAN", "program": "dft", "known_error": "On magnetic metals in our tests, it missed measured formation enthalpies by 0.08 eV per atom and volumes by 2% on average."}, "notes": ["A learned potential took the relaxation's first steps, and DFT finished it. No distortion of lower symmetry was looked for, except any that an order of spins or orbitals brings, so the crystal may be unstable against one.", "The hull is built from a list of measured and predicted phases of these elements, in the same method. Most of those were relaxed by a learned potential and then loosely by DFT, which in a few left the potential's cell as it was.", "In our tests the cohesive energies of 22 transition metals missed by 0.4 eV per atom on average, and a compound carries its elements' errors in proportion.", "The states at the Fermi level are averaged over about 0.1 eV.", "A label such as Cu1 counts that element's sites, in the structure's order.", "The formation energy is relative to antiferromagnetic δ-Mn (lower in r²SCAN than its usual form), fcc Cu and tetragonal In.", "Our list of phases has no other structure of this formula, so none was compared.", "r²SCAN can give a metal moments that are too large, or that the real one lacks, and can choose the wrong order."], "values": {"formation_energy_eV_per_atom": -0.062, "energy_above_hull_meV_per_atom": 0, "cohesive_energy_eV_per_atom": 3.6, "band_gap_eV": 0.0, "states_at_fermi_level_per_eV_per_atom": 0.27, "unenhanced_sommerfeld_coefficient_mJ_per_K2_per_mol_of_atoms": 0.63, "density_g_per_cm3": 8.55, "volume_Å3_per_atom": 13.72, "magnetic_order": "ferromagnetic", "kind_of_order_is_decided_in_this_method": true, "net_moment_μB_per_formula_unit": 4.27, "dimensions_of_bonding": 3, "is_polar": true, "nearest_neighbours_Å": {"Cu–Cu": 2.42, "Cu–In": 2.82, "Mn–Cu": 2.84}, "neighbours": {"Mn": "12 Cu (3 at 2.84, 6 at 2.86 and 3 at 2.88 Å) and 4 In (1 at 2.94 and 3 at 3.01 Å)", "Cu1": "6 Cu at 2.44 Å, 3 In at 2.88 Å and 3 Mn at 2.88 Å [icosahedron]", "Cu2": "6 Cu (2 at 2.42, 2 at 2.44 and 2 at 2.50 Å), 3 In (1 at 2.82 and 2 at 2.87 Å) and 3 Mn (1 at 2.84 and 2 at 2.86 Å) [icosahedron]", "In": "12 Cu (3 at 2.82, 6 at 2.87 and 3 at 2.88 Å) and 4 Mn (1 at 2.94 and 3 at 3.01 Å)"}, "lowest_mixture_of_other_formulas": [{"formula": "MnCu4", "space_group": "I4/m", "share_of_atoms": 0.625, "formation_energy_eV_per_atom": -0.036, "structure_is_by_analogy": true}, {"formula": "CuIn2", "space_group": "Fm-3m", "share_of_atoms": 0.25, "formation_energy_eV_per_atom": -0.078, "structure_is_by_analogy": true}, {"formula": "MnCu2", "space_group": "I4/mmm", "share_of_atoms": 0.125, "formation_energy_eV_per_atom": -0.045, "structure_is_by_analogy": true}], "energy_above_that_mixture_meV_per_atom": -15}, "structure": {"cell": {"a": 4.914, "c": 7.874}, "sites": [["Mn", "2b", "1/3", "2/3", 0], ["Cu", "2a", 0, 0, 0.0643], ["Cu", "6c", 0.1695, 0.8305, 0.3143], ["In", "2b", "1/3", "2/3", 0.6261]], "relaxed_in": "r²SCAN", "before_relaxation": {"source": "a calculated one from the Materials Project", "space_group": "P6_3mc", "cell": {"a": 4.973, "c": 7.897}, "sites": [["Mn", "2b", "1/3", "2/3", 0], ["Cu", "2a", 0, 0, 0.0635], ["Cu", "6c", 0.1698, 0.8302, 0.3136], ["In", "2b", "1/3", "2/3", 0.6267]]}}, "measured": ["The measured magnetic order is ferromagnetic, at 22 K, by neutron diffraction (Provino et al., Acta Materialia, 2013).", "The measured ordered moment of its Mn atoms is 4.5 μB, at 22 K, by neutron diffraction (Provino et al., Acta Materialia, 2013).", "The measured Curie temperature is 540 K (Provino et al., Acta Materialia, 2013).", "A real order can be non-collinear, or repeat over a longer distance than any of the few arrangements that are calculated.", "An ordered moment that is measured by neutrons includes the orbital part, and in an antiferromagnet is lowered by zero-point fluctuations of the spins, while a calculated one is the spin within a sphere."], "notes_on_the_results": {"notes": ["The relaxed crystal is itself among the listed phases, one from the Materials Project, and the Materials Project or the COD lists a sample in its space group.", "Its electrons could fill whole bands, but these overlap the next by at least 1.86 eV."]}, "run_times": {"relaxation_and_ground_state": ["r²SCAN single point, 6 runs (12 atoms, spin-polarised): from 28 s (75 k-points) to 66 s (288 k-points, light settings) on 4 vCPUs, summing to 4.4 min.", "r²SCAN single point, 7 runs (spin-polarised): from 29 s (24 atoms, 120 k-points, light settings) to 6.2 min (24 atoms, 400 k-points) on 16 vCPUs, summing to 13 min.", "r²SCAN relaxation (12 atoms, 320 k-points, spin-polarised, 5 steps): 53 s on 16 vCPUs (AMD EPYC).", "r²SCAN single point with band energies (12 atoms, 700 k-points, bands at 138 k-points, spin-polarised): 1.9 min on 16 vCPUs (Intel Xeon).", "Together these used 4.4 vCPU-hours."]}}